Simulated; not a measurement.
{"series": "Responses to fields and strains: GaN with 4 Sc on cation sites, in a cell of 48 formula units, as a film", "what_changes": "the strain", "about": "These values are gathered from the members' own records, and the series may have further members that aren't given here. A pair of members is compared in the methods that have both. The methods disagree on it if two put it in opposite orders, each by more than any stated margin, and it's otherwise too close to tell if one is within that margin. Signs are counted likewise. A percentage is null where the mean size is within the margin. Agreement between methods doesn't show that they're right.", "quantities": [{"quantity": "the wurtzite phase's static permittivity along c", "methods_and_checks": ["DFT, for one domain at 0 K, from structures that the learned potential PET-MAD proposed. Each functional has its own relaxations. Against measurements, the static permittivity of stress-free cells in r²SCAN+rVV10 had errors of +0 to +1% (2 values) in GaN."], "members": [{"member": "-3%", "r²SCAN+rVV10": 10.54, "r²SCAN": 10.64, "PBEsol": 11.15, "LDA": 10.72}, {"member": "-2%", "r²SCAN+rVV10": 10.7, "r²SCAN": 10.8, "PBEsol": 11.32, "LDA": 10.87}, {"member": "-1%", "r²SCAN+rVV10": 10.88, "r²SCAN": 10.98, "PBEsol": 11.52, "LDA": 11.07}, {"member": "0%", "r²SCAN+rVV10": 11.1, "r²SCAN": 11.19, "PBEsol": 11.75, "LDA": 11.29}, {"member": "1%", "r²SCAN+rVV10": 11.33, "r²SCAN": 11.41, "PBEsol": 12.01, "LDA": 11.55}, {"member": "2%", "r²SCAN+rVV10": 11.59, "r²SCAN": 11.65, "PBEsol": 12.3, "LDA": 11.83}, {"member": "3%", "r²SCAN+rVV10": 11.86, "r²SCAN": 11.9, "PBEsol": 12.62, "LDA": 12.14}], "agreement": {"margin": 0.05, "all methods": {"on_each_member's_sign": {"agree": 7, "disagree": 0}, "on_each_pair's_order": {"agree": 21, "disagree": 0}}, "r²SCAN against r²SCAN+rVV10": {"on_each_member's_sign": {"agree": 7, "disagree": 0}, "on_each_pair's_order": {"agree": 21, "disagree": 0}, "mean_difference": 0.0814, "mean_absolute_difference_as_percent_of_the_mean_size": 0.7, "mean_absolute_difference_in_changes_between_members_as_percent_of_their_mean_size": 4.5}, "PBEsol against r²SCAN+rVV10": {"on_each_member's_sign": {"agree": 7, "disagree": 0}, "on_each_pair's_order": {"agree": 21, "disagree": 0}, "mean_difference": 0.667, "mean_absolute_difference_as_percent_of_the_mean_size": 6.0, "mean_absolute_difference_in_changes_between_members_as_percent_of_their_mean_size": 10.8}, "LDA against r²SCAN+rVV10": {"on_each_member's_sign": {"agree": 7, "disagree": 0}, "on_each_pair's_order": {"agree": 21, "disagree": 0}, "mean_difference": 0.21, "mean_absolute_difference_as_percent_of_the_mean_size": 1.9, "mean_absolute_difference_in_changes_between_members_as_percent_of_their_mean_size": 7.8}}}, {"quantity": "the wurtzite phase's e33, in C/m²", "methods_and_checks": ["DFT, for one domain at 0 K, from structures that the learned potential PET-MAD proposed. Each functional has its own relaxations. This quantity wasn't checked against measurements in GaN."], "members": [{"member": "-3%", "r²SCAN+rVV10": 0.51, "r²SCAN": 0.45, "PBEsol": 0.47, "LDA": 0.53}, {"member": "-2%", "r²SCAN+rVV10": 0.66, "r²SCAN": 0.6, "PBEsol": 0.62, "LDA": 0.68}, {"member": "-1%", "r²SCAN+rVV10": 0.82, "r²SCAN": 0.76, "PBEsol": 0.78, "LDA": 0.85}, {"member": "0%", "r²SCAN+rVV10": 0.99, "r²SCAN": 0.92, "PBEsol": 0.95, "LDA": 1.02}, {"member": "1%", "r²SCAN+rVV10": 1.16, "r²SCAN": 1.09, "PBEsol": 1.12, "LDA": 1.19}, {"member": "2%", "r²SCAN+rVV10": 1.34, "r²SCAN": 1.27, "PBEsol": 1.3, "LDA": 1.38}, {"member": "3%", "r²SCAN+rVV10": 1.52, "r²SCAN": 1.44, "PBEsol": 1.48, "LDA": 1.56}], "agreement": {"margin": 0.015, "all methods": {"on_each_member's_sign": {"agree": 7, "disagree": 0}, "on_each_pair's_order": {"agree": 21, "disagree": 0}}, "r²SCAN against r²SCAN+rVV10": {"on_each_member's_sign": {"agree": 7, "disagree": 0}, "on_each_pair's_order": {"agree": 21, "disagree": 0}, "mean_difference": -0.0671, "mean_absolute_difference_as_percent_of_the_mean_size": 6.7, "mean_absolute_difference_in_changes_between_members_as_percent_of_their_mean_size": 1.9}, "PBEsol against r²SCAN+rVV10": {"on_each_member's_sign": {"agree": 7, "disagree": 0}, "on_each_pair's_order": {"agree": 21, "disagree": 0}, "mean_difference": -0.04, "mean_absolute_difference_as_percent_of_the_mean_size": 4.0, "mean_absolute_difference_in_changes_between_members_as_percent_of_their_mean_size": 0.0}, "LDA against r²SCAN+rVV10": {"on_each_member's_sign": {"agree": 7, "disagree": 0}, "on_each_pair's_order": {"agree": 21, "disagree": 0}, "mean_difference": 0.03, "mean_absolute_difference_as_percent_of_the_mean_size": 3.0, "mean_absolute_difference_in_changes_between_members_as_percent_of_their_mean_size": 2.1}}}, {"quantity": "the wurtzite phase's d33 with its plane clamped, in pm/V", "methods_and_checks": ["DFT, for one domain at 0 K, from structures that the learned potential PET-MAD proposed. Each functional has its own relaxations. This quantity wasn't checked against measurements in GaN."], "members": [{"member": "-3%", "r²SCAN+rVV10": 1.2, "r²SCAN": 1.07, "PBEsol": 1.16, "LDA": 1.24}, {"member": "-2%", "r²SCAN+rVV10": 1.66, "r²SCAN": 1.52, "PBEsol": 1.63, "LDA": 1.69}, {"member": "-1%", "r²SCAN+rVV10": 2.19, "r²SCAN": 2.04, "PBEsol": 2.18, "LDA": 2.23}, {"member": "0%", "r²SCAN+rVV10": 2.8, "r²SCAN": 2.64, "PBEsol": 2.83, "LDA": 2.85}, {"member": "1%", "r²SCAN+rVV10": 3.51, "r²SCAN": 3.32, "PBEsol": 3.56, "LDA": 3.57}, {"member": "2%", "r²SCAN+rVV10": 4.3, "r²SCAN": 4.08, "PBEsol": 4.4, "LDA": 4.38}, {"member": "3%", "r²SCAN+rVV10": 5.19, "r²SCAN": 4.94, "PBEsol": 5.35, "LDA": 5.3}], "agreement": {"margin": 0.05, "all methods": {"on_each_member's_sign": {"agree": 7, "disagree": 0}, "on_each_pair's_order": {"agree": 21, "disagree": 0}}, "r²SCAN against r²SCAN+rVV10": {"on_each_member's_sign": {"agree": 7, "disagree": 0}, "on_each_pair's_order": {"agree": 21, "disagree": 0}, "mean_difference": -0.177, "mean_absolute_difference_as_percent_of_the_mean_size": 5.9, "mean_absolute_difference_in_changes_between_members_as_percent_of_their_mean_size": 3.0}, "PBEsol against r²SCAN+rVV10": {"on_each_member's_sign": {"agree": 7, "disagree": 0}, "on_each_pair's_order": {"agree": 21, "disagree": 0}, "mean_difference": 0.0371, "mean_absolute_difference_as_percent_of_the_mean_size": 2.0, "mean_absolute_difference_in_changes_between_members_as_percent_of_their_mean_size": 5.0}, "LDA against r²SCAN+rVV10": {"on_each_member's_sign": {"agree": 7, "disagree": 0}, "on_each_pair's_order": {"agree": 21, "disagree": 0}, "mean_difference": 0.0586, "mean_absolute_difference_as_percent_of_the_mean_size": 2.0, "mean_absolute_difference_in_changes_between_members_as_percent_of_their_mean_size": 1.8}}}, {"quantity": "the wurtzite phase's thickness coupling kt², in %", "methods_and_checks": ["DFT, for one domain at 0 K, from structures that the learned potential PET-MAD proposed. Each functional has its own relaxations. This quantity wasn't checked against measurements in GaN."], "members": [{"member": "-3%", "r²SCAN+rVV10": 0.6, "r²SCAN": 0.5, "PBEsol": 0.5, "LDA": 0.7}, {"member": "-2%", "r²SCAN+rVV10": 1.1, "r²SCAN": 0.9, "PBEsol": 1.0, "LDA": 1.2}, {"member": "-1%", "r²SCAN+rVV10": 1.8, "r²SCAN": 1.6, "PBEsol": 1.6, "LDA": 1.9}, {"member": "0%", "r²SCAN+rVV10": 2.7, "r²SCAN": 2.4, "PBEsol": 2.5, "LDA": 2.8}, {"member": "1%", "r²SCAN+rVV10": 3.9, "r²SCAN": 3.5, "PBEsol": 3.6, "LDA": 4.0}, {"member": "2%", "r²SCAN+rVV10": 5.3, "r²SCAN": 4.8, "PBEsol": 5.0, "LDA": 5.4}, {"member": "3%", "r²SCAN+rVV10": 7.0, "r²SCAN": 6.3, "PBEsol": 6.6, "LDA": 7.1}], "agreement": {"margin": 0.15, "all methods": {"on_each_member's_sign": {"agree": 7, "disagree": 0}, "on_each_pair's_order": {"agree": 21, "disagree": 0}}, "r²SCAN against r²SCAN+rVV10": {"on_each_member's_sign": {"agree": 7, "disagree": 0}, "on_each_pair's_order": {"agree": 21, "disagree": 0}, "mean_difference": -0.343, "mean_absolute_difference_as_percent_of_the_mean_size": 10.7, "mean_absolute_difference_in_changes_between_members_as_percent_of_their_mean_size": 8.8}, "PBEsol against r²SCAN+rVV10": {"on_each_member's_sign": {"agree": 7, "disagree": 0}, "on_each_pair's_order": {"agree": 21, "disagree": 0}, "mean_difference": -0.229, "mean_absolute_difference_as_percent_of_the_mean_size": 7.1, "mean_absolute_difference_in_changes_between_members_as_percent_of_their_mean_size": 4.7}, "LDA against r²SCAN+rVV10": {"on_each_member's_sign": {"agree": 7, "disagree": 0}, "on_each_pair's_order": {"agree": 21, "disagree": 0}, "mean_difference": 0.1, "mean_absolute_difference_as_percent_of_the_mean_size": 3.1, "mean_absolute_difference_in_changes_between_members_as_percent_of_their_mean_size": 0.0}}}, {"quantity": "the wurtzite phase's C33, in GPa", "methods_and_checks": ["DFT, for one domain at 0 K, from structures that the learned potential PET-MAD proposed. Each functional has its own relaxations. Against measurements, the stiffness of stress-free cells in r²SCAN+rVV10 had errors of −2 to +5% (5 values) in GaN."], "members": [{"member": "-3%", "r²SCAN+rVV10": 424.0, "r²SCAN": 419.0, "PBEsol": 402.0, "LDA": 429.0}, {"member": "-2%", "r²SCAN+rVV10": 400.0, "r²SCAN": 395.0, "PBEsol": 378.0, "LDA": 404.0}, {"member": "-1%", "r²SCAN+rVV10": 376.0, "r²SCAN": 372.0, "PBEsol": 356.0, "LDA": 380.0}, {"member": "0%", "r²SCAN+rVV10": 353.0, "r²SCAN": 350.0, "PBEsol": 335.0, "LDA": 357.0}, {"member": "1%", "r²SCAN+rVV10": 332.0, "r²SCAN": 330.0, "PBEsol": 314.0, "LDA": 335.0}, {"member": "2%", "r²SCAN+rVV10": 312.0, "r²SCAN": 310.0, "PBEsol": 295.0, "LDA": 314.0}, {"member": "3%", "r²SCAN+rVV10": 292.0, "r²SCAN": 291.0, "PBEsol": 277.0, "LDA": 294.0}], "agreement": {"margin": 1.5, "all methods": {"on_each_member's_sign": {"agree": 7, "disagree": 0}, "on_each_pair's_order": {"agree": 21, "disagree": 0}}, "r²SCAN against r²SCAN+rVV10": {"on_each_member's_sign": {"agree": 7, "disagree": 0}, "on_each_pair's_order": {"agree": 21, "disagree": 0}, "mean_difference": -3.14, "mean_absolute_difference_as_percent_of_the_mean_size": 0.9, "mean_absolute_difference_in_changes_between_members_as_percent_of_their_mean_size": 3.2}, "PBEsol against r²SCAN+rVV10": {"on_each_member's_sign": {"agree": 7, "disagree": 0}, "on_each_pair's_order": {"agree": 21, "disagree": 0}, "mean_difference": -18.9, "mean_absolute_difference_as_percent_of_the_mean_size": 5.3, "mean_absolute_difference_in_changes_between_members_as_percent_of_their_mean_size": 5.4}, "LDA against r²SCAN+rVV10": {"on_each_member's_sign": {"agree": 7, "disagree": 0}, "on_each_pair's_order": {"agree": 21, "disagree": 0}, "mean_difference": 3.43, "mean_absolute_difference_as_percent_of_the_mean_size": 1.0, "mean_absolute_difference_in_changes_between_members_as_percent_of_their_mean_size": 2.3}}}]}